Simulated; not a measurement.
{"formula": "KCuF3", "space_group": "I4/mcm", "property": "the electronic and static permittivities, Born charges and optical vibrations at Γ", "method": {"name": "the dielectric response, starting from the crystal as relaxed in r²SCANh", "program": "our DFT code", "run_in": "r²SCAN, with HSE06's ε∞", "as_run": ["A magnet's response isn't set up here in r²SCANh, so the crystal was relaxed again in r²SCAN. Its cell is then the same size, and its gap on the k-mesh is 1.27 eV."], "in_general": "Perturbation theory gives the electronic permittivity and, except in most magnets, the Born charges. Where it can't take the ground state's functional, another stands in. Harmonic vibrations give the ions' part. Against measurements, r²SCAN's electronic permittivity was typically 5% off (HSE06's 2%), at worst 31% high or 66% low, and the top frequency 3%. Across 120 crystals, r²SCAN's static permittivity was typically 4% off below 20, and 21% above. Our DFT code gives the electrons' response and force constants. A repeat uses VASP. Our own scripts take slopes where runs give only forces or Berry phases, impose symmetry and sum rules, find the modes, and apply Gonze and Lee's formulas.", "caveats": ["Our DFT code calculated the vibrations at Γ and the Born charges in r²SCAN, from the forces and the Berry phases with atoms moved, for the relaxed crystal, in its magnetic order. Perturbation theory here doesn't take that functional with spin, so the electronic permittivity is HSE06's, on the same structure. In our tests HSE06's electronic permittivity was 5% below the measured one in MnO, and 7 to 25% below PBEsol+U's in four oxides."]}, "notes": ["Our DFT code calculated the vibrations at Γ and the Born charges in r²SCAN, from the forces and the Berry phases with atoms moved, for the relaxed crystal, in its magnetic order. Perturbation theory here doesn't take that functional with spin, so the electronic permittivity is HSE06's, on the same structure. In our tests HSE06's electronic permittivity was 5% below the measured one in MnO, and 7 to 25% below PBEsol+U's in four oxides."], "values": {"electronic_permittivity": "2.34 (in HSE06, on the structure from r²SCAN)", "static_permittivity": 6.6, "refractive_index": "1.531 (in HSE06, on the structure from r²SCAN)", "birefringence": "0.023 (in HSE06, on the structure from r²SCAN)", "lowest_optical_vibration_at_Γ_in_cm⁻¹": "56 (in r²SCAN)", "highest_vibration_at_Γ_without_the_longitudinal_shift_in_cm⁻¹": "496 (in r²SCAN)", "highest_vibration_at_Γ_with_the_longitudinal_shift_in_cm⁻¹": 566}, "structure": {"cell": {"a": 5.831, "c": 7.803}, "sites": [["K", "4a", 0, 0, 0.25], ["Cu", "4d", 0, 0.5, 0], ["F", "4b", 0, 0.5, 0.25], ["F", "8h", 0.2274, 0.7274, 0]], "relaxed_in": "r²SCANh", "starting_structure": "a measured one from the Crystallography Open Database"}, "notes_on_the_results": {"notes": ["A magnet's response isn't set up here in r²SCANh, so the crystal was relaxed again in r²SCAN. Its cell is then the same size, and its gap on the k-mesh is 1.27 eV.", "Electronic permittivity ε∞, with the ions held: 2.32 in the plane of a and b and 2.39 along c, with a mean of 2.34. Well below the gap and above the vibrations, the mean gives a refractive index of 1.531, and the birefringence is 0.023, with the higher index for a field along c.", "Born charges in e, as means over directions: K +1.20, Cu +2.11 (principal values +1.60, +2.29 and +2.44), F1 −1.08 (principal values −1.86, −0.69 and −0.69), F2 −1.11 (principal values −1.71, −0.83 and −0.81).", "Static permittivity, with the ions free and the cell held: 6.81 in the plane of a and b and 6.26 along c, with a mean of 6.63. Of the 4.29 that the ions add to the mean, 1.58 comes from the vibration at 126 cm⁻¹ (kinetic energy 73% K, 15% F and 12% Cu), 0.73 from that at 199 cm⁻¹ (55% Cu and 45% F) and 0.59 from that at 129 cm⁻¹ (75% K and 15% Cu). The polar vibrations' mean frequency, weighted by what each adds and taken over inverse squares, is 159 cm⁻¹.", "Optical vibrations at Γ, without the longitudinal shift, run from 56 to 496 cm⁻¹, and number 27. The lowest one's kinetic energy is 99% F, and the highest one's 100% F. With the field that a long polar wave brings, the highest frequency in any direction is 566 cm⁻¹, and that vibration's kinetic energy is 78% F and 21% Cu.", "For comparison, the crystal was relaxed again and calculated wholly in PBEsol, with a U of 7 eV on Cu. Its volume there is 1.0% larger. That gives a mean electronic permittivity of 2.64 and a static one of 8.57, with the lowest vibration at 2i cm⁻¹."]}, "run_times": {"this_calculation": ["Our DFT code, r²SCAN single point (20 atoms, 36 k-points, spin-polarised): 10 s on 4 vCPUs (AMD EPYC).", "Our DFT code, r²SCAN single point (20 atoms, 150 k-points, spin-polarised): 6 s on 16 vCPUs (AMD EPYC).", "Our DFT code, r²SCAN relaxation (20 atoms, 36 k-points, spin-polarised, 4 steps): 8 s on 16 vCPUs (AMD EPYC).", "Our DFT code, r²SCAN single point with band energies, 2 runs (20 atoms, 150 k-points, spin-polarised): 9 s (bands at 27 k-points) and 11 s (bands at 45 k-points) on 16 vCPUs (AMD EPYC).", "Our DFT code, r²SCAN finite-difference Γ-point phonons with their ground state (20 atoms, 96 k-points, spin-polarised): 7.6 min on 16 vCPUs (AMD EPYC).", "Our DFT code, r²SCAN single point with Berry-phase polarisation, 10 runs (20 atoms, 245 k-points, spin-polarised): 76 s to 3.9 min each on 16 vCPUs, summing to 21 min.", "Our DFT code, HSE06 single point (20 atoms, 36 k-points, spin-polarised): 37 s on 16 vCPUs (AMD EPYC).", "Our DFT code, HSE06 DFPT permittivity and Born charges with their ground state (20 atoms, 36 k-points, spin-polarised): 12 min on 32 vCPUs (Intel Xeon).", "Our DFT code, PBEsol+U single point, 5 runs (20 atoms, spin-polarised): from 7 s (36 k-points) to 15 s (150 k-points) on 4 vCPUs (Intel Xeon), summing to 45 s.", "Our DFT code, PBEsol+U search for the lowest filling of the orbitals, 2 runs (20 atoms, 8 k-points, spin-polarised, light settings): 5 to 10 s each on 4 vCPUs (Intel Xeon).", "Our DFT code, PBEsol+U relaxation (20 atoms, 36 k-points, spin-polarised, 6 steps): 14 s on 4 vCPUs (Intel Xeon).", "Our DFT code, PBEsol+U single point with band energies, 2 runs (20 atoms, 150 k-points, spin-polarised): 9 s (bands at 45 k-points) and 9 s (bands at 17 k-points) on 16 vCPUs (AMD EPYC).", "Our DFT code, PBEsol+U DFPT Γ-point phonons, permittivity and Born charges with their ground state (20 atoms, 64 k-points, 64-point k-mesh for the field's response in a reduced basis, spin-polarised): 7.5 min on 16 vCPUs (AMD EPYC).", "Together these used 16 vCPU-hours."]}}